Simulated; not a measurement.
{"formula": "C16H15FN2O4", "space_group": "P-1", "property": "effective masses", "method": {"name": "r²SCAN+rVV10 without spin–orbit coupling or phonons, as the bare bands' conductivity masses, averaged over each edge's carriers at 300 K", "program": "The DFT code and BoltzTraP2 26.3.1"}, "notes": ["A carrier's mass is the harmonic mean over directions.", "The distance to the next band is the least at one k-point, among the states within 0.1 eV of the edge.", "A density-of-states mass gives the effective density of states at 300 K, and can lie under the conductivity mass where a band isn't parabolic.", "Values are capped at 50 mₑ. A heavier mass is only rough, and the interpolation's noise can make it far too light.", "Coordinates of k are in the reciprocal axes of the conventional cell.", "The remaining notes are on the crystal's structure and ground state.", "In a crystal of molecules, the gap in r²SCAN+rVV10 was typically 35 to 45% narrower than by G₀W₀ in our tests."], "structure": {"cell": {"a": 7.949, "b": 9.857, "c": 9.953, "alpha": 96.33, "beta": 103.7, "gamma": 98.79}, "sites": [["C", "2i", 0.0335, 0.1548, 0.3181], ["C", "2i", 0.0248, 0.7025, 0.0667], ["C", "2i", 0.0706, 0.3363, 0.7141], ["C", "2i", 0.0834, 0.6835, 0.2216], ["C", "2i", 0.1237, 0.4621, 0.6714], ["C", "2i", 0.1308, 0.8725, 0.9176], ["C", "2i", 0.1705, 0.2322, 0.7061], ["C", "2i", 0.184, 0.7909, 0.0367], ["C", "2i", 0.2204, 0.8152, 0.2809], ["C", "2i", 0.2778, 0.4875, 0.6272], ["C", "2i", 0.2773, 0.8775, 0.1785], ["C", "2i", 0.2878, 0.8585, 0.4242], ["C", "2i", 0.3116, 0.6985, 0.0013], ["C", "2i", 0.3248, 0.2552, 0.6631], ["C", "2i", 0.3774, 0.384, 0.6277], ["C", "2i", 0.4325, 0.3098, 0.0741], ["H", "2i", 0.0232, 0.3949, 1.0047], ["H", "2i", 0.0461, 0.5432, 0.6755], ["H", "2i", 0.08, 0.2367, 0.9446], ["H", "2i", 0.0794, 0.8898, 0.6464], ["H", "2i", 0.1151, 0.241, 0.3947], ["H", "2i", 0.11, 0.0758, 0.2974], ["H", "2i", 0.1312, 0.1334, 0.7386], ["H", "2i", 0.1471, 0.5927, 0.2305], ["H", "2i", 0.3216, 0.586, 0.5962], ["H", "2i", 0.3462, 0.2417, 0.1181], ["H", "2i", 0.4035, 0.1754, 0.6575], ["H", "2i", 0.3626, 0.3338, 0.9744], ["H", "2i", 0.4229, 0.0233, 0.1038], ["H", "2i", 0.4842, 0.0353, 0.2852], ["H", "2i", 0.4926, 0.406, 0.1449], ["O", "2i", 0.0261, 0.7858, 0.8073], ["O", "2i", 0.1757, 0.996, 0.9205], ["O", "2i", 0.3058, 0.5806, 0.0238], ["O", "2i", 0.4323, 0.7673, 0.948], ["N", "2i", 0.3401, 0.8913, 0.5447], ["N", "2i", 0.4026, 0.9879, 0.1909], ["F", "2i", 0.467, 0.591, 0.4058]], "relaxed_in": "r²SCAN+rVV10", "starting_structure": "a measured one from the Crystallography Open Database"}, "values": {"electron_mass_mₑ": 34, "electron_masses_by_direction_mₑ": {"at 9° from [011]": 15, "at 11° from [11−1]": "over 50", "at 26° from the normal to the bc plane": "over 50"}, "electron_density_of_states_mass_mₑ": 14, "effective_density_of_conduction_states_at_300_K_per_cm3": 1.3e+21, "conduction_bottom_at": "zone-boundary point k = (0, 0.5, −0.5)", "distance_to_the_next_conduction_band_eV": 0.06, "hole_mass_mₑ": 35, "hole_masses_by_direction_mₑ": {"along [101]": 15, "at 19° from [11−1]": "over 50", "at 26° from [011]": "over 50"}, "hole_density_of_states_mass_mₑ": 13, "effective_density_of_valence_states_at_300_K_per_cm3": 1.2e+21, "valence_top_at": "zone-boundary point k = (0, 0.5, 0)", "distance_to_the_next_valence_band_eV": 0.07}, "ground_state": {"method": "r²SCAN+rVV10", "program": "dft", "energy_above_hull_meV_per_atom": 262, "magnetic_order": "none"}, "notes_on_the_results": {"notes": ["Electrons, whose edge lies at the zone-boundary point k = (0, 0.5, −0.5): 14.6 mₑ at 9° from [011], 78 at 11° from [11−1] and 170 at 26° from the normal to the bc plane, with a harmonic mean of 34.3. Their density-of-states mass, with all bands and valleys, is 13.8 mₑ. At the edge's own wavevector, the next band lies 0.20 eV higher. Among the states within 0.1 eV of the edge, that vertical distance falls to about 0.06 eV.", "Holes, whose edge lies at the zone-boundary point k = (0, 0.5, 0): 14.7 mₑ along [101], 79 at 19° from [11−1] and 180 at 26° from [011], with a harmonic mean of 34.8. Their density-of-states mass, with all bands and valleys, is 12.9 mₑ. At the edge's own wavevector, the next band lies 0.17 eV lower. Among the states within 0.1 eV of the edge, that vertical distance falls to about 0.07 eV."], "on_the_method": {"known_error": "We have no test on crystals of molecules or on bands as narrow as its electrons' and holes', whose masses depend strongly on the functional, and whose real carriers often hop as small polarons."}}, "run_times": {"this_property": ["r²SCAN+rVV10 single point with band energies, 5 runs (76 atoms, 12 k-points): from 16 s (bands at 2 k-points) to 2.1 min (bands at 320 k-points) on 16 vCPUs (Intel Xeon), summing to 6.0 min.", "BoltzTraP2, band interpolation and Boltzmann transport (76 atoms, 4 bands, 121 irreducible k-points): 3 s on 4 vCPUs (Intel Xeon).", "Together these used 97 vCPU-minutes."]}}